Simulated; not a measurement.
{"formula": "Ca3Pd2Sn7", "space_group": "Cmmm", "property": "orbital make-up of the electronic states", "method": {"name": "r²SCAN, with Löwdin's projections of the states", "program": "our DFT code", "known_error": "In our tests on 61 crystals, our DFT code and VASP agreed within 0.05 eV on a centre and 1 point on a share nine times in ten, but another choice of orbitals often changes a share by 10 to 60% of itself, and typically moves a centre by 0.1 eV, or by 0.3 for an early metal's d and 0.7 for a metal's p."}, "notes": ["Our DFT code projects the states on free atoms' orbitals, made orthogonal by Löwdin's method, and our own script averages over energy, so counts and shares are approximate.", "A shell's centre is the mean energy of the middle 80% of its filled states, over all its element's atoms, and its marks are the means around their 10% and 90% points. Its count includes its share of the bonds, so a formally empty shell has one too.", "Energies are from the Fermi level, and states are counted down to −12 eV, or −17 for Sn 5s and Sn 5p. A shell may have gaps between its marks, so its centre is a mean and needn't be a level. Weight in a distant band can pull a mark far out, and the centre too.", "Densities of states are of both spins, and are converged to about 5%, except beside narrow peaks and in dips. Those at the Fermi level are averaged over about 0.1 eV, so beside a steep edge they take in its tail.", "The rest of the states lies in shells that aren't named, such as most elements' outer s, or in no orbital, as between the atoms. Most metals' empty p shells aren't projected on, so their neighbours' counts and shares take in part of that weight.", "The empty d shell of Ca is projected on for the shares, and not for the counts.", "The d shell of Ca is wide enough to take in part of the neighbours' states, so its weight at the Fermi level can be too high.", "These states are calculated without spin–orbit coupling, which would split Sn 5p.", "The remaining notes are on the crystal's structure and ground state.", "r²SCAN puts grey tin, the reference for Sn, about 0.1 eV per atom too far below white tin, the metal (against the real difference in Mehl et al., arXiv:2010.07168). So a metal's formation energy can be about 0.1 eV too high for each Sn atom, as our fit to measured intermetallics also finds, with a wide scatter. That changes its energy above the hull only where elemental Sn is a competing phase."], "structure": {"cell": {"a": 4.594, "b": 28.696, "c": 4.665}, "sites": [["Ca", "2a", 0, 0, 0], ["Ca", "4j", 0, 0.3198, 0.5], ["Pd", "4i", 0, 0.131, 0], ["Sn", "2c", 0.5, 0, 0.5], ["Sn", "4i", 0, 0.221, 0], ["Sn", "4i", 0, 0.4163, 0], ["Sn", "4j", 0, 0.0846, 0.5]], "relaxed_in": "r²SCAN", "starting_structure": "a calculated one from the Alexandria database"}, "values": {"filled_shells": {"Pd 4d": {"electrons_per_atom": 9.4, "centre_eV": -3.63, "lower_mark_eV": -4.9, "upper_mark_eV": -2.1}, "Sn 5s": {"electrons_per_atom": 1.6, "centre_eV": -7.28, "lower_mark_eV": -9.7, "upper_mark_eV": -2.1}, "Sn 5p": {"electrons_per_atom": 2.9, "centre_eV": -2.84, "lower_mark_eV": -6.9, "upper_mark_eV": -0.6}}, "states_at_the_fermi_level_per_eV_per_atom": 0.4, "mean_states_per_eV_per_atom_in_ranges_from_the_fermi_level": {"−1.5 to 0 eV": 0.47, "−0.3 to 0 eV": 0.4, "0 to 0.3 eV": 0.43, "0 to 1.5 eV": 0.36}, "shares_at_the_fermi_level_percent": {"Sn 5p": 58, "Ca 3d": 18, "Sn 5s": 11, "Pd 4d": 8, "the rest": 5}, "states_at_the_fermi_level_per_eV_per_atom_of_its_element": {"Ca 3d": 0.29, "Pd 4d": 0.2, "Sn 5s": 0.077, "Sn 5p": 0.4}}, "ground_state": {"method": "r²SCAN", "program": "our DFT code", "energy_above_hull_meV_per_atom": 54, "magnetic_order": "none"}, "notes_on_the_results": {"notes": ["Within 1.5 eV of the Fermi level the density of states, per eV and atom and averaged over about 0.1 eV, is highest (0.54) at −1.20 eV. Within 1.5 eV of the Fermi level it is lowest (0.24) at +0.80 eV."]}, "run_times": {"this_property": ["Our DFT code, r²SCAN single point with density of states, 2 runs (12 atoms, 8×8×8 k-mesh, 3,150-point k-mesh for the density of states): 85 to 88 s each on 16 vCPUs (AMD EPYC).", "Of these, the runs added for the analysis of the shells (methods run: r²SCAN) used 23 vCPU-minutes.", "Of these, the runs added for the analysis of the Fermi level (methods run: r²SCAN) used 23 vCPU-minutes.", "A calculation may also rest on runs that weren't added for it."]}}